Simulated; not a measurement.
{"formula": "MgFe3(P2O7)2", "space_group": "P2_1/c", "property": "magnetic ground state among collinear orders", "method": {"name": "r²SCAN+U (U = 2.5 eV on Fe)", "program": "dft", "known_error": "On oxides and halides with a U in our tests, it told rightly whether a magnet has a net moment or is an antiferromagnet in 158 of 184, missed measured ordered moments by 0.3 μB on average, and gave an order to 10 of 11 that really have none. Its competing phases and elements may have used any of our builds. Put on one zero, their energies agreed within 0.13 meV per atom in nine of ten, but about one magnetic run in fifty ended in another state."}, "notes": ["The moments are spins alone, and a site's is that within a sphere whose radius is about 0.4 of its atom's shortest bond.", "A label such as Fe1 counts that element's sites, in the structure's order.", "In our tests on oxides, the gap in r²SCAN with a U missed measured ones by 0.5 eV on average, and was about as often too wide as too narrow."], "caution": "Some of these results are doubtful; see the notes after them.", "structure": {"cell": {"a": 7.231, "b": 7.416, "c": 9.657, "beta": 112.4}, "sites": [["Mg", "2a", 0, 0, 0], ["Fe", "2b", 0.5, 0, 0], ["Fe", "4e", 0.3147, 0.1323, 0.4826], ["P", "4e", 0.0775, 0.0888, 0.7009], ["P", "4e", 0.3592, 0.7018, 0.1867], ["O", "4e", 0.1269, 0.237, 0.6124], ["O", "4e", 0.1397, 0.5502, 0.8376], ["O", "4e", 0.1551, 0.599, 0.16], ["O", "4e", 0.1861, 0.1101, 0.8728], ["O", "4e", 0.295, 0.6201, 0.6053], ["O", "4e", 0.4659, 0.709, 0.358], ["O", "4e", 0.4743, 0.5861, 0.1179]], "relaxed_in": "r²SCAN+U (U = 2.5 eV on Fe)", "starting_structure": "a calculated one from the Materials Project"}, "values": {"magnetic_order": "ferrimagnetic", "kind_of_order_is_decided_in_this_method": false, "net_moment_μB_per_formula_unit": 4.0, "magnetisation_T": 0.19, "site_moments_μB": {"Fe1": -3.44, "Fe2": 3.43, "O7": 0.04}, "list_of_orders": [{"order": "the ground state's order (spins opposed in all of the Fe1–Fe2 pairs at 3.01 Å, all at 4.76 Å and none of the Fe2–Fe2 pairs at 5.08 Å)", "energy_meV_per_magnetic_atom": -2.9}, {"order": "spins opposed in all of the Fe1–Fe2 pairs at 3.01 Å, none at 4.76 Å and all of the Fe2–Fe2 pairs at 5.08 Å", "energy_meV_per_magnetic_atom": -2.8}, {"order": "spins opposed in all of the Fe1–Fe2 pairs at 3.01 Å, all at 4.76 Å and all of the Fe2–Fe2 pairs at 5.08 Å", "energy_meV_per_magnetic_atom": -2.8}, {"order": "parallel spins", "energy_meV_per_magnetic_atom": 0}]}, "ground_state": {"method": "r²SCAN+U", "program": "dft", "energy_above_hull_meV_per_atom": 48}, "notes_on_the_results": {"notes": ["By their coarse meshes of k-points, the list's energies can be several meV off.", "The magnetic order is undecided, since the lowest states are too close to rank with confidence. One of them has opposed spins and no net moment, and the values are for another. Spins are opposed in all of the Fe1–Fe2 pairs at 3.01 Å and in none of the Fe2–Fe2 pairs at 3.23 Å.", "This is the lowest state found from 19 collinear starts. The list's distances and energies, per Fe, are from rougher runs with fewer k-points, on the structure relaxed from parallel spins. With the full k-points, and relaxed only where that promised a gain, this state lies 2.9 meV per Fe below parallel spins. Relaxing this order promised next to no gain, so its structure is the one to which the parallel start relaxed. The list leaves out further states, from −2.5 up.", "The electrons with a U may settle in several states, and this is the lowest that a search found in this cell."]}}